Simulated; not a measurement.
{"formula": "TiPN3", "space_group": "Amm2", "property": "lattice thermal conductivity", "of": {"temperature_K": 600}, "method": {"name": "the phonons' Boltzmann equation with three-phonon, four-phonon and isotope scattering, and wave-like tunnelling between branches, on forces from r²SCAN", "program": "The DFT code, phono3py 4.13 and FourPhonon 1.3, with our own scripts for the force constants", "known_error": "In our test of r²SCAN near 300 K on 44 crystals that are bonded in three dimensions, it lay typically 13% above single crystals' measured values and 50% above polycrystals', and one in ten was off by a factor of 2."}, "notes": ["The crystal is taken as perfectly ordered, and any mixing of its elements on one kind of site, as in a solid solution, would usually lower the conductivity, and greatly if their masses differ widely.", "The conductivity is a mean over directions, for the perfect lattice as it is at 0 K, whether or not that survives to this temperature.", "The force constants were fitted to the forces in 218 randomly displaced supercells, with Born charges found by perturbation theory with r²SCAN.", "The strongest bonds set the cubic forces' share, which says little of a loosely held atom.", "The carriers' medians are weighted by the heat that each mode carries, and that of the free path needn't be the product of the other two. These medians follow whichever modes still carry the heat, so more scattering can raise them.", "The carriers' speed along a direction is only its part that way, and the figures that name no direction are of the mean.", "Branches are counted from the lowest at each wavevector.", "The phonons' mesh has 2,926 wavevectors, and a listed mode's share of the heat is that of all its equivalent wavevectors together. The modes nearest Γ also stand for the longer waves that the mesh misses, so their shares, and those of the lowest frequencies, depend on the mesh. The four-phonon rates are sampled at random, so the lifetime and share of a mode that is scattered mostly that way can be far off.", "Tunnelling between branches is in the conductivity, and is left out of the shares of the heat and of the medians.", "An element's sites are numbered in the order in which the structure lists them.", "Wavevectors q are in the reciprocal axes of the conventional cell."], "caution": "The crystal's structure or ground state is in some doubt; see the notes after the results.", "structure": {"cell": {"a": 2.825, "b": 5.312, "c": 8.491}, "sites": [["Ti", "2a", 0, 0, 0], ["P", "2b", 0.5, 0, 0.3471], ["N", "2a", 0, 0, 0.2353], ["N", "4e", 0.5, 0.2452, 0.9485]], "relaxed_in": "r²SCAN", "starting_structure": "a calculated one from the Alexandria database"}, "values": {"conductivity_W_per_m_K": 9.4, "conductivity_by_axis_W_per_m_K": {"a": 14, "b": 9.6, "c": 4.8}, "isotopically_pure_conductivity_W_per_m_K": 9.5, "conductivity_in_100_nm_grains_W_per_m_K": 8.3, "conductivity_by_axis_within_one_100_nm_grain_W_per_m_K": {"a": 13, "b": 8.2, "c": 3.8}, "frequency_below_which_heat_is_carried_in_100_nm_grains_cm-1": {"50%": 186, "90%": 550}, "percent_of_heat_by_the_lowest_three_branches_in_100_nm_grains": 57, "lattice_thermal_diffusivity_mm2_per_s": 3.4, "isochoric_heat_capacity_MJ_per_m3_K": 2.79, "heat_carriers": {"median_free_path_nm": 6.2, "median_speed_km_per_s": 5.4, "median_lifetime_ps": 0.95, "percent_of_heat_capacity_that_carries_half_the_heat": 5.4}, "heat_carriers_along_the_best_direction": {"median_speed_km_per_s": 4.8, "median_lifetime_ps": 0.99, "percent_of_heat_capacity_that_carries_half_the_heat": 3.9}, "heat_carriers_along_the_worst_direction": {"median_speed_km_per_s": 3.9, "median_lifetime_ps": 1.5, "percent_of_heat_capacity_that_carries_half_the_heat": 1.1}, "frequency_below_which_heat_is_carried_cm-1": {"50%": 170, "90%": 520}, "percent_of_heat_by_frequency_cm-1": {"0 to 100": 26, "100 to 200": 33, "200 to 300": 16, "300 to 400": 8, "400 to 500": 6, "500 to 600": 4, "600 to 700": 2, "700 to 800": 1, "over 800": 4}, "percent_of_heat_by_branch": {"1": 23, "2": 31, "3": 8, "4": 12, "5": 6, "6": 3, "7 to 15": 17}, "modes_that_carry_the_most_heat": [{"branch": 2, "at": "q = (0, 1/11, 0)", "equivalent_wavevectors": 2, "frequency_cm-1": 32, "speed_km_per_s": 5.6, "lifetime_ps": 82, "percent_of_heat": 2.5}, {"branch": 2, "at": "q = (0, 0, 1/7)", "equivalent_wavevectors": 2, "frequency_cm-1": 26, "speed_km_per_s": 4.7, "lifetime_ps": 88, "percent_of_heat": 1.8}, {"branch": 2, "at": "q = (0, 1/11, 1/7)", "equivalent_wavevectors": 4, "frequency_cm-1": 41, "speed_km_per_s": 5.2, "lifetime_ps": 37, "percent_of_heat": 1.6}, {"branch": 1, "at": "q = (1/19, 0, 0)", "equivalent_wavevectors": 2, "frequency_cm-1": 27, "speed_km_per_s": 5.9, "lifetime_ps": 25, "percent_of_heat": 0.9}, {"branch": 2, "at": "q = (1/19, 0, 1/7)", "equivalent_wavevectors": 4, "frequency_cm-1": 44, "speed_km_per_s": 6.0, "lifetime_ps": 13, "percent_of_heat": 0.8}, {"branch": 2, "at": "q = (1/19, 1/11, 1/7)", "equivalent_wavevectors": 8, "frequency_cm-1": 68, "speed_km_per_s": 7.5, "lifetime_ps": 2.9, "percent_of_heat": 0.5}, {"branch": 2, "at": "q = (0, 2/11, 1/7)", "equivalent_wavevectors": 4, "frequency_cm-1": 69, "speed_km_per_s": 5.3, "lifetime_ps": 13, "percent_of_heat": 0.5}, {"branch": 2, "at": "q = (0, 1/11, 2/7)", "equivalent_wavevectors": 4, "frequency_cm-1": 61, "speed_km_per_s": 4.7, "lifetime_ps": 16, "percent_of_heat": 0.5}], "heat_capacity_weighted_anharmonic_linewidth_percent_of_frequency": 3.7, "cubic_forces_at_classical_thermal_displacements_percent_of_harmonic": 17, "four_phonon_percent_of_heat_carrying_phonons_scattering": 19, "tunnelling_percent_of_conductivity": 7}, "ground_state": {"method": "r²SCAN", "program": "dft", "energy_above_hull_meV_per_atom": 124, "magnetic_order": "none"}, "notes_on_the_results": {"notes": ["The conductivity would be 35% higher without four-phonon scattering, and 7% lower in the relaxation-time approximation.", "Our own correction for the longest sound waves, which phono3py's mesh samples poorly, gives 4% of the conductivity.", "The grains' walls are taken to scatter every phonon. The conductivity in grains includes 0.64 W/(m K) of tunnelling, which was calculated again with the walls' scattering added to the modes' widths. The values by axis within one grain include tunnelling.", "Tunnelling isn't calculated again for the mean values without four-phonon scattering and with one isotope of each element, but is held at 0.64 W/(m K).", "By the fitted force constants, the lowest optical mode at Γ is 79 cm⁻¹, with 96% of its kinetic energy on N (68% on N2 and 28% on N1); and the lowest mode of the waves that double the cell, at the zone-boundary point q = (0, 0, 1), is 21 cm⁻¹, moving the atoms mostly along b, with 47% of its kinetic energy on N (46% on N2), 37% on Ti and 16% on P. Under 40 cm⁻¹ the fit can be off by tens of cm⁻¹, and can hide a weak instability. A mode can be low because its atoms are heavy, so these shares needn't show which atom is held most loosely.", "A separate calculation of its harmonic spectrum, by frozen waves, found no imaginary mode at its own wavevectors.", "The remaining notes are on the crystal's structure and ground state.", "The crystal lies 124 meV per atom above another structure of this formula, one from our own calculations in space group C2/c.", "At its size, the gap in r²SCAN is typically 20 to 40% too narrow, by our tests, and can be under half the real one."]}, "run_times": {"this_property": ["Drawing of randomly displaced supercells: 1 s on 4 vCPUs (AMD EPYC).", "r²SCAN single point, 218 runs: from 10 s (20 atoms, 18 k-points) to 30 s (30 atoms, 18 k-points) on 4 vCPUs (Intel Xeon), summing to 65 min.", "r²SCAN single point, 4 runs (30 atoms): from 9 s (45 k-points) to 17 s (36 k-points) on 16 vCPUs (Intel Xeon), summing to 54 s.", "r²SCAN DFPT permittivity and Born charges with their ground state (5 atoms, 324 k-points, further k-points of its own for the field's response): 32 s on 4 vCPUs (Intel Xeon).", "phono3py and FourPhonon, phonon Boltzmann transport with three-phonon scattering and randomly sampled four-phonon processes, after a fit of force constants to given forces (5 atoms, 2,926 three-phonon q-points): 8.5 min on 16 vCPUs (Intel Xeon).", "Together these used 6.9 vCPU-hours."]}}